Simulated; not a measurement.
{"formula": "RbTmSeS", "space_group": "R3m", "property": "effective masses", "method": {"name": "r²SCAN+rVV10 without spin–orbit coupling or phonons, as the bare bands' conductivity masses, averaged over each edge's carriers at 300 K", "program": "Our DFT code and BoltzTraP2 26.3.1", "known_error": "We have no test with 4f electrons in the core, and in our tests against HSE06 with spin–orbit coupling, r²SCAN's mean masses were 8% off for the electrons of 12 semiconductors and 13% off for the holes of nine, which were mostly too light."}, "notes": ["A carrier's mass is the harmonic mean over directions.", "The distance to the next band is the least at one k-point, among the states within 0.1 eV of the edge.", "Real 4f levels, which are left out, can lie within the gap, and then take the place of a band edge.", "Spin–orbit coupling splits a degenerate valence top, and can make the holes' density-of-states mass lighter.", "Coordinates of k are in the reciprocal axes of the conventional cell.", "The remaining notes are on the crystal's structure and ground state.", "Tm is calculated as trivalent, with its 4f electrons held in the core, so their moment and levels are left out. Its PAW file is pslibrary's, regenerated with an added f projector that was set by agreement with VASP.", "Tm's empty 4f level may really lie below the conduction band, and narrow the gap.", "The gap in r²SCAN+rVV10 is usually too narrow, unless a real 4f level lies inside it."], "structure": {"cell": {"a": 4.054, "c": 23.242}, "sites": [["Rb", "3a", 0, 0, 0], ["Tm", "3a", 0, 0, 0.4948], ["Se", "3a", 0, 0, 0.2294], ["S", "3a", 0, 0, 0.7674]], "relaxed_in": "r²SCAN+rVV10", "starting_structure": "a calculated one from the Open Quantum Materials Database"}, "values": {"electron_mass_mₑ": 0.51, "electron_masses_by_direction_mₑ": {"in the ab plane": 0.46, "along c": 0.65}, "electron_density_of_states_mass_mₑ": 1.3, "effective_density_of_conduction_states_at_300_K_per_cm3": 3.7e+19, "conduction_bottom_at": "zone-boundary point k = (0, 0.5, 1)", "distance_to_the_next_conduction_band_eV": 2.46, "hole_mass_mₑ": 0.78, "hole_masses_by_direction_mₑ": {"in the ab plane": 0.55, "along c": 4.5}, "hole_density_of_states_mass_mₑ": 1.6, "effective_density_of_valence_states_at_300_K_per_cm3": 5.2e+19, "valence_top_at": "Γ", "distance_to_the_next_valence_band_eV": 0.0}, "ground_state": {"method": "r²SCAN+rVV10", "program": "our DFT code", "energy_above_hull_meV_per_atom": 5, "magnetic_order_without_4f_moments": "none"}, "notes_on_the_results": {"notes": ["Two bands meet at the valence top, to within 5 meV."]}, "run_times": {"this_property": ["Our DFT code, r²SCAN+rVV10 single point with band energies, 6 runs (4 atoms, 100 k-points): from 8 s (bands at 58 k-points) to 21 s (bands at 255 k-points) on 4 vCPUs (Intel Xeon), summing to 91 s.", "BoltzTraP2, band interpolation and Boltzmann transport (4 atoms, 4 bands, 615 irreducible k-points): 38 s on 4 vCPUs (Intel Xeon).", "Together these used 8.6 vCPU-minutes."]}}